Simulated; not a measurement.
{"formula": "Ag2CdSiSe3S", "space_group": "Cm", "property": "a calculation that gave no result", "of": {"calculation": "a switching path"}, "method": {"name": "a switching path, for the crystal as relaxed in r²SCAN+rVV10", "program": "The DFT code for the ground state"}, "notes": ["The remaining notes are on the crystal's structure and ground state.", "r²SCAN+rVV10 puts Cu's and Ag's filled d levels too high, so such a compound's gap is typically 0.6 to 1.1 eV too narrow, and can close."], "structure": {"cell": {"a": 8.05, "b": 8.149, "c": 7.134, "beta": 123.69}, "sites": [["Ag", "4b", 0, 0.2303, 0], ["Cd", "2a", 0.5122, 0, 0.4839], ["Si", "2a", 1.0114, 0, 0.4836], ["Se", "2a", 0.6703, 0, 0.2408], ["Se", "4b", 0.1157, 0.2221, 0.7178], ["S", "2a", 0.1257, 0, 0.2758]], "relaxed_in": "r²SCAN+rVV10", "starting_structure": "a calculated one from the Open Quantum Materials Database"}, "ground_state": {"method": "r²SCAN+rVV10", "program": "dft", "energy_above_hull_meV_per_atom": 43, "magnetic_order": "none"}, "notes_on_the_results": {"notes": ["The polarisation would be the change from a reference, a non-polar structure halfway to the reversed crystal, and each one that DFT was given couldn't be relaxed, or changed too far as it relaxed. The search found only far references, which take a large shear, or a shift of over 1.2 Å for some atom or 0.56 Å as a root mean square. A real crystal may well not switch by so long a route."]}, "run_times": {"this_calculation": ["The learned potential PET-OMat, screening of polarisation-switching paths (8 atoms, 2 paths): 14 s on 4 vCPUs (AMD EPYC).", "r²SCAN+rVV10 relaxation, 5 runs (8 atoms): from 15 s (600 k-points, 4 steps) to 38 s (100 k-points, 17 steps) on 16 vCPUs (AMD EPYC), summing to 2.0 min.", "r²SCAN+rVV10 single point, 2 runs (8 atoms): 7 s (600 k-points) and 27 s (616 k-points) on 16 vCPUs (AMD EPYC).", "Together these used 41 vCPU-minutes."]}}